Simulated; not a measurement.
{"property": "core-level binding energies and their shifts (XPS)", "surface": "bare Ta(110)", "species": "InMe3 (trimethylindium), after a reaction on the surface. It is split into CH3In (bonded to the surface's Ta) and 2 × CH3 (bonded to the surface's Ta). Within the adsorbate 2 In–C bonds opened.", "structure_from": "r²SCAN+rVV10 in our DFT code relaxed it, after a search with a learned potential. That search was for the whole adsorbate and met this product on the way, so other products may lie lower, and the barrier to it wasn't calculated. In that functional it lies at -4.91 eV from the clean slab and the free adsorbate.", "series": ["Core levels of the products of the adsorption of the compounds MMe3 on bare Ta(110), changing the central atom M", "Core levels of the products of the adsorption of InMe3 on the close-packed faces of bare metals, changing the metal"], "slab": "The slab was cut from the bulk crystal, with 4 atomic layers. The lowest 2 are held at the bulk's places. Here its cell has 64 Ta, In, 3 C and 9 H in all, on 1.23 nm², which makes 0.81 of the added species per nm².", "definition": "A binding energy is the energy that takes one electron out of that atom's core shell, with the other electrons relaxed and the nuclei held, as in the main line of an X-ray photoelectron spectrum (XPS). It counts from the Fermi level. For a shift from a gas, the clean face's work function is added. A shift is this line less the other, so that a positive one is a higher binding energy. Its initial-state part is the change in the depth of the shell's Kohn–Sham level without a hole, and its final-state part is the rest, which is negative where the hole is better screened. Satellites, multiplets and vibrations are left out.", "method": "Plane-wave PAW DFT in VASP 6.6.1, in r²SCAN, RPBE and PBEsol, all on that one structure, with a cutoff of 450 eV, real-space projectors, Gaussian smearing of 0.15 eV, a shifted 3×3 mesh, and the Coulomb kernel cut off across the vacuum. The PAW files are Ta_pv, In_d, C and H. Each energy is the difference of two self-consistent total energies, with and without the hole (ΔSCF). The hole is spherical and has no spin, and the rest of the core is frozen. The runs have no spin. The electron goes to the Fermi level. Our own classical correction, for a charge and its mirror image with the calculated dipole, takes out the repulsion of the hole's periodic images. Charges are Bader's, from critic2, and count the hole's own. They're only a rough guide to a shift, since a hole makes its atom's basin swell, and the border between two atoms of one element moves easily. So a species' gain of Bader electrons overstates what the hole draws from the slab, most of all where its atom is bonded to the surface. A bond here is a distance within about 0.4 Å of the sum of two covalent radii.", "scale": "The calculation gives only differences, so each functional is made to match one measured line of each element, which no shift depends on: In 3d5/2 at 443.9 eV from the Fermi level in indium (as given by the X-Ray Data Booklet); C 1s at 290.84 eV in CH4 gas (as given by Wang and Chong, 2025); Ta 4f7/2 at 21.6 eV from the Fermi level in tantalum (as given by the X-Ray Data Booklet).", "known_errors": "Our lab check was on faces of metals, clean and with atoms or small molecules. r²SCAN missed 19 measured shifts of the substrate's own top atoms by 0.07 eV on average, or 20% of their mean size (RPBE by 0.06 eV and PBEsol by 0.06 eV), and by 0.1 at most, and had the right sign in 15 of the 15 of 0.2 eV or more. It missed 34 binding energies by 0.20 eV on average, or 0.05% (RPBE by 0.26 eV and PBEsol by 0.27 eV), and by 0.7 at most. In a change of those from one species or surface to another it missed by 0.29 eV, or 23% of the changes' mean size. That met our own marks. It had no case like this one, with such a species on this sort of substrate, so these values' errors may be larger. The scale of In is set in a metallic crystal, and carries over to other materials less well. On such scales r²SCAN's binding energies of gases were off from measurements by -0.1 to +0.1 eV for Sn, -1.2 to -0.3 eV for Ti, -1.1 to -0.3 eV for Cr, +0.3 to +0.4 eV for Fe and +0.2 to +0.9 eV for Co (at most 0.3%), and no other element was tested. A distance between such a line and another element's has that error too, and shifts between like compounds should be surer. On the molecules by which we chose the PAW files, r²SCAN's shifts differed on average from those of all-electron PySCF, whose whole core relaxes, by 0.04 eV for In (2%; 3 molecules; 0.08 eV in the final-state part alone), 0.05 eV for C (1%; 10 molecules; 0.03 eV in the final-state part alone) and 0.19 eV for Ta (6%; 3 molecules; 0.07 eV in the final-state part alone). In tests on Al, Cu or Ru, a line moved by 0.02 eV on average and 0.07 at most with the holes twice as far apart, at the same coverage (6 holes, in PBEsol); by 0.01 eV on average and 0.02 at most with a finer k-mesh (6 holes, in PBEsol); by 0.04 eV on average and 0.14 at most with a cutoff of 600 eV and exact projectors (6 holes, in r²SCAN). At the top of a tall species the holes' distance moved one by 0.11 eV. No thicker slab of a metal was tested. No shift of a surface species from a free molecule was checked against measurements, and such a one also has the error of the face's vacuum level. The lines are for this coverage, and include the field of the species in the other cells. In three PBEsol tests outside metals, a quarter of the coverage moved a line by 0.14 to 0.37 eV, or 14 to 27% of the species' change to the vacuum level. A line also depends on its structure: bonds 0.02 Å shorter moved one molecule's Hf 4f by 0.22 eV.", "substrate": {"about": "Its own lines are of a hole in a supercell of 64 atoms of the bulk crystal, at the slab's calculated lattice. The scales' crystals have lattices of their own, so even a pure metal's line can differ a little from the one that sets its scale.", "binding_energy_eV": {"Ta 4f7/2": {"r²SCAN": 21.57, "RPBE": 21.57, "PBEsol": 21.57}}, "clean_face's_work_function_eV": {"r²SCAN": 4.89, "RPBE": 4.66, "PBEsol": 4.88}, "work_function_with_the_species_in_r²SCAN_eV": 4.13}, "lines": [{"line": "In 3d5/2", "atom": "In1", "which_is": "In in CH3In, bonded to C, and to 3 Ta of the surface", "atoms_like_it_with_itself": 1, "bond_lengths_ang": {"C": [2.15], "surface Ta": [2.94, 2.96, 2.97]}, "height_over_the_clean_face's_outermost_heavy_atom_ang": 2.4, "binding_energy_eV": {"r²SCAN": 443.69, "RPBE": 443.77, "PBEsol": 443.79}, "shifts": [{"from": "free InMe3's In bonded to 3 C", "eV": {"r²SCAN": -1.92, "RPBE": -1.97, "PBEsol": -1.84}, "initial-state_part_in_r²SCAN_eV": 1.4, "final-state_part_in_r²SCAN_eV": -3.32}], "in_r²SCAN": {"bader_charge_without_and_with_the_hole_e": [0.18, -0.03], "species'_gain_of_bader_electrons_with_the_hole": 1.18, "correction_for_the_hole's_images_already_included_eV": 0.0}}, {"line": "C 1s", "atom": "C2", "which_is": "C in CH3, bonded to 3 H, and to 3 Ta of the surface", "atoms_like_it_with_itself": 2, "bond_lengths_ang": {"H": [1.11, 1.12, 1.12], "surface Ta": [2.41, 2.44, 2.45]}, "height_over_the_clean_face's_outermost_heavy_atom_ang": 1.7, "binding_energy_eV": {"r²SCAN": 284.13, "RPBE": 284.2, "PBEsol": 284.26}, "shifts": [{"from": "free InMe3's C bonded to 3 H and In", "eV": {"r²SCAN": -0.33, "RPBE": -0.47, "PBEsol": -0.34}, "initial-state_part_in_r²SCAN_eV": 2.37, "final-state_part_in_r²SCAN_eV": -2.7}], "in_r²SCAN": {"bader_charge_without_and_with_the_hole_e": [-0.67, -1.35], "species'_gain_of_bader_electrons_with_the_hole": 0.57, "range_of_the_like_atoms'_initial-state_shifts_from_this_one_eV": [0.0, 0.06], "correction_for_the_hole's_images_already_included_eV": 0.0}}, {"line": "C 1s", "atom": "C3", "which_is": "C in CH3In, bonded to 3 H and In", "atoms_like_it_with_itself": 1, "bond_lengths_ang": {"H": [1.09, 1.09, 1.09], "In": [2.15]}, "height_over_the_clean_face's_outermost_heavy_atom_ang": 4.5, "doubt": "The hole draws much of an electron from the slab, although it lies over 4 Å above the surface. That state may be weak in a spectrum, whose main line would then lie higher.", "binding_energy_eV": {"r²SCAN": 283.6, "RPBE": 283.74, "PBEsol": 283.76}, "shifts": [{"from": "free InMe3's C bonded to 3 H and In", "eV": {"r²SCAN": -0.86, "RPBE": -0.93, "PBEsol": -0.83}, "initial-state_part_in_r²SCAN_eV": 1.17, "final-state_part_in_r²SCAN_eV": -2.03}], "in_r²SCAN": {"bader_charge_without_and_with_the_hole_e": [-0.35, -1.2], "species'_gain_of_bader_electrons_with_the_hole": 0.84, "correction_for_the_hole's_images_already_included_eV": -0.13}}, {"line": "Ta 4f7/2", "atom": "Ta4", "which_is": "surface Ta bonded to H and 10 Ta, and to C of the species", "atoms_like_it_with_itself": 3, "bond_lengths_ang": {"H": [2.27], "Ta": "2.81 to 3.30", "species C": [2.45]}, "height_over_the_clean_face's_outermost_heavy_atom_ang": 0.1, "binding_energy_eV": {"r²SCAN": 22.05, "RPBE": 22.01, "PBEsol": 22.02}, "shifts": [{"from": "the substrate's own line", "eV": {"r²SCAN": 0.48, "RPBE": 0.45, "PBEsol": 0.45}, "initial-state_part_in_r²SCAN_eV": 0.58, "final-state_part_in_r²SCAN_eV": -0.1}], "in_r²SCAN": {"bader_charge_without_and_with_the_hole_e": [0.13, -0.58], "correction_for_the_hole's_images_already_included_eV": 0.0}}, {"line": "Ta 4f7/2", "atom": "Ta5", "which_is": "surface Ta bonded to 10 Ta, and to C of the species", "atoms_like_it_with_itself": 3, "bond_lengths_ang": {"Ta": "2.82 to 3.30", "species C": [2.4]}, "height_over_the_clean_face's_outermost_heavy_atom_ang": 0.1, "binding_energy_eV": {"r²SCAN": 22.01, "RPBE": 21.98, "PBEsol": 21.98}, "shifts": [{"from": "the substrate's own line", "eV": {"r²SCAN": 0.44, "RPBE": 0.41, "PBEsol": 0.41}, "initial-state_part_in_r²SCAN_eV": 0.54, "final-state_part_in_r²SCAN_eV": -0.1}], "in_r²SCAN": {"bader_charge_without_and_with_the_hole_e": [0.19, -0.53], "range_of_the_like_atoms'_initial-state_shifts_from_this_one_eV": [-0.09, 0.03], "correction_for_the_hole's_images_already_included_eV": 0.0}}, {"line": "Ta 4f7/2", "atom": "Ta6", "which_is": "surface Ta bonded to 10 Ta, and to In of the species", "atoms_like_it_with_itself": 3, "bond_lengths_ang": {"Ta": "2.78 to 3.41", "species In": [2.94]}, "height_over_the_clean_face's_outermost_heavy_atom_ang": 0.0, "binding_energy_eV": {"r²SCAN": 21.86, "RPBE": 21.83, "PBEsol": 21.85}, "shifts": [{"from": "the substrate's own line", "eV": {"r²SCAN": 0.29, "RPBE": 0.27, "PBEsol": 0.28}, "initial-state_part_in_r²SCAN_eV": 0.38, "final-state_part_in_r²SCAN_eV": -0.09}], "in_r²SCAN": {"bader_charge_without_and_with_the_hole_e": [-0.09, -0.84], "range_of_the_like_atoms'_initial-state_shifts_from_this_one_eV": [-0.01, 0.09], "correction_for_the_hole's_images_already_included_eV": 0.0}}], "agreement_of_the_functionals": {"shifts_whose_sign_they_agree_on": 6, "shifts_whose_sign_they_disagree_on": 0, "their_mean_span": "0.08 eV, or 11% of the shifts' mean size"}, "clean_face's_top_atoms'_binding_energies_in_r²SCAN_eV": ["Ta bonded to 10 Ta, 0.0 Å deep: 21.91", "Ta bonded to 14 Ta, 2.2 Å deep: 21.58"], "structure": {"about": "In Å, with z along the outward normal. The atoms with lines are numbered, and the rest of the species and the slab's nearest atoms follow.", "cell_ang": [[11.41, 0.0, 0.0], [-3.803, 10.757, 0.0], [0.0, 0.0, 22.0]], "atoms": ["In1 0.00 0.00 0.00", "C2 6.70 -4.69 -0.63", "C3 -0.16 0.17 2.14", "Ta4 8.18 -3.70 -2.31", "Ta5 -0.40 -3.71 -2.32", "Ta6 -1.39 -1.07 -2.36", "H 0.35 -0.66 2.62", "H -1.21 0.17 2.42", "H 0.30 1.11 2.46", "H 7.65 -4.29 -0.19", "H 6.67 -5.71 -0.18", "H 5.91 -4.14 -0.08", "C 1.00 -4.68 -0.62", "H 0.21 -4.10 -0.10", "H 0.96 -5.68 -0.13", "H 1.95 -4.27 -0.20", "Ta 2.49 -3.71 -2.31", "Ta 6.31 -6.41 -2.31", "Ta 0.59 -6.39 -2.31", "Ta 5.31 -3.72 -2.35", "Ta -2.28 -2.38 -4.64", "Ta 7.24 -5.07 -4.59", "Ta -1.32 -5.06 -4.62", "Ta -0.37 0.31 -4.59", "Ta -4.20 -1.01 -2.37", "Ta 0.58 -2.38 -4.61", "Ta 1.47 -1.00 -2.36", "Ta -2.25 1.66 -2.35", "Ta 9.19 -6.44 -2.42", "Ta 0.62 1.69 -2.36", "Ta -3.22 0.31 -4.61", "Ta 6.29 -2.37 -4.61", "Ta 1.53 -5.06 -4.57", "Ta -0.32 4.32 -2.41"]}, "run_times": ["the ground state of a slab in VASP, in PBEsol and then RPBE and then r²SCAN (77 atoms): 2,289 s on 16 vCPUs (AMD EPYC).", "a core hole of a slab in VASP, in PBEsol and then RPBE and then r²SCAN, 6 runs (77 atoms): 1,752 to 3,072 s each on 16 vCPUs (AMD EPYC, Intel Xeon)."]}